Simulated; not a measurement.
{"formula": "K2CoF6", "space_group": "Fm-3m", "property": "Bader charges", "method": {"name": "r²SCAN+U (U = 2.3 eV on Co), with Bader's analysis of the density", "program": "our DFT code", "known_error": "In our tests on over 100 crystals, our DFT code's and VASP's mean charges of an element differed by 0.01 e in the median, and by about 0.3 e at most, in perchlorates, where our DFT code's match a calculation with all the electrons."}, "notes": ["A Bader charge is not an oxidation state: in a salt it's usually smaller, and in an alloy it also counts how the atoms share the space.", "Our own script averages the atoms' charges, and gives any maximum of the density on a bond between two like atoms of a non-metal or metalloid to those atoms.", "The remaining notes are on the crystal's structure and ground state.", "In our tests on five chlorides and bromides, the gap in r²SCAN with a U was up to 1.5 eV too narrow. We have tested no fluoride, whose gap may be several eV too narrow.", "r²SCAN+U can choose the wrong magnetic order, or give one to a crystal that really has none.", "With a U, an order of the d orbitals can distort a crystal far more than it really does."], "caution": "The crystal's structure or ground state is in some doubt; see the notes after the results.", "structure": {"cell": {"a": 8.063}, "sites": [["K", "8c", 0.25, 0.25, 0.25], ["Co", "4a", 0, 0, 0], ["F", "24e", 0.2216, 0, 0]], "relaxed_in": "r²SCAN+U (U = 2.3 eV on Co)", "starting_structure": "a calculated one from the Materials Project"}, "values": {"mean_charges_e": {"K": 0.91, "Co": 1.98, "F": -0.63}, "mean_basin_volumes_Å3": {"K": 18.3, "Co": 6.0, "F": 14.5}}, "ground_state": {"method": "r²SCAN+U", "program": "our DFT code", "energy_above_hull_meV_per_atom": 0, "magnetic_order": "ferromagnetic", "kind_of_order_is_decided_in_this_method": false}, "notes_on_the_results": {"notes": ["The remaining notes are on the crystal's structure and ground state.", "The crystal's relaxation began in space group I4/mmm with 9 atoms in the primitive cell, and ended within 0.03 Å of the higher symmetry of space group Fm-3m.", "The magnetic order is undecided, since the lowest states are too close to rank with confidence.", "The gap depends on the order: in r²SCAN+U and on the same k-points, another state, with opposed spins and no net moment, has a gap that is 0.07 eV wider."]}, "run_times": {"this_property": ["Our DFT code, r²SCAN+U single point with Bader charges (9 atoms, 384 k-points, spin-polarised): 50 s on 16 vCPUs (Intel Xeon)."]}}